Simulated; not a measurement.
{"formula": "UNi4Al", "space_group": "F-43m", "property": "plasma frequency and Fermi velocity", "method": {"name": "r²SCAN", "program": "The DFT code and BoltzTraP2 26.3.1", "known_error": "In our tests on 28 metals, its plasma frequencies missed the measured ones by 13% in the median and were mostly too high, most of all in the magnets Fe and FeSn, at 1.7 and 2.6 times the measured."}, "notes": ["BoltzTraP2 interpolated the bands from 104 irreducible k-points. The sums over the Fermi surface are at 300 K, without spin–orbit coupling. The plasma frequency is Drude's, unscreened. All electrons are taken to have one mean free path λ, which isn't calculated. Correlations that make electrons heavier are left out.", "In reality an actinide's 5f bands are much changed by spin–orbit coupling and by correlation, which are left out, so these figures are only a rough guide wherever those bands reach the Fermi level.", "These are the figures of the magnetic order that is given, and can change much with that order.", "The remaining notes are on the crystal's structure and ground state.", "A partly filled 5f shell has several states in r²SCAN, and a calculation can end in one that is up to 0.1 eV per atom above the lowest, with another gap and another ranking of the magnetic orders. In our tests, r²SCAN's volumes for metals with moments on uranium ran from 4% too small to 7% too large.", "DFT can miss strong correlation in the 5f bands of uranium, so the real states at the Fermi level may be quite different.", "r²SCAN can give a metal moments that are too large, or that the real one lacks, and can choose the wrong order."], "caution": "The crystal's structure or ground state is in some doubt; see the notes after the results.", "structure": {"cell": {"a": 6.848}, "sites": [["U", "4a", 0, 0, 0], ["Ni", "16e", 0.6233, 0.6233, 0.6233], ["Al", "4c", 0.25, 0.25, 0.25]], "relaxed_in": "r²SCAN", "starting_structure": "a calculated one from the Materials Project"}, "values": {"plasma_frequency_eV": 2.86, "rms_fermi_velocity_1e5_m_per_s": 2.88, "resistivity_times_mean_free_path_1e-16_ohm_m2": 18.1, "spin_polarisation_of_current_percent": -29}, "ground_state": {"method": "r²SCAN", "program": "dft", "energy_above_hull_meV_per_atom": 57, "magnetic_order": "ferrimagnetic"}, "notes_on_the_results": {"notes": ["The mean plasma frequency is 1.71 eV for the majority spin and 2.29 eV for the minority spin, which add in squares. In these sums the two spins have 0.24 and 0.27 states per eV and atom, with root-mean-square velocities of 2.51 and 3.16 × 10⁵ m/s. With one relaxation time, the current's spin polarisation is 29%, in favour of the minority spin.", "The remaining notes are on the crystal's structure and ground state.", "The ground state's moments on uranium are the spins alone, without the orbital moments that spin–orbit coupling brings. The real moments on uranium, and their order, may be quite different, and in many such metals they vanish.", "Spin–orbit coupling takes the ground state's density of states at the Fermi level from 0.53 to 0.74 per eV per atom. So large a change may come from a sharp peak, and is then unreliable."]}, "run_times": {"this_property": ["r²SCAN single point with band energies, 2 runs (6 atoms, 10×10×10 k-mesh, spin-polarised): 73 s (bands at 45 k-points) and 83 s (bands at 104 k-points) on 4 vCPUs (AMD EPYC).", "r²SCAN single point with band energies (6 atoms, 10×10×10 k-mesh, bands at 320 k-points, spin-polarised): 32 s on 16 vCPUs (AMD EPYC).", "BoltzTraP2, band interpolation and Boltzmann transport, 2 runs (6 atoms, 12 bands): 9 s (45 irreducible k-points) and 10 s (104 irreducible k-points) on 4 vCPUs (AMD EPYC).", "Together these used 20 vCPU-minutes."]}}